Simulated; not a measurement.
{"series": "Core levels of the products of the adsorption of SiF4 on bare oxides", "what_changes": "the oxide", "about": "These values are gathered from the members' own records, and the series may have further members that aren't given here. A pair of members is compared in the methods that have both. The methods disagree on it if two put it in opposite orders, each by more than any stated margin, and it's otherwise too close to tell if one is within that margin. Signs are counted likewise. A percentage is null where the mean size is within the margin. Agreement between methods doesn't show that they're right.", "quantities": [{"quantity": "Si 2p3/2 binding energy from the clean face's vacuum level, in eV", "methods_and_checks": ["Plane-wave PAW DFT in VASP 6.6.1, as the difference of total energies with and without a core hole, corrected on a surface for the hole's periodic images. Each functional takes the same structure, which r²SCAN+rVV10 in our DFT code relaxed, mostly from a learned potential's proposal. Each element's binding energies are tied to one measured line, so the functionals' agreement on their size shows little, and it's their changes between members that test them. The runs have a frozen core, and on our test molecules r²SCAN's 2p shifts of Al, Si, P and S were on average 6 to 7% larger than all-electron PySCF's, by up to 0.6 eV, and some metals' were off by as large a share or more. A small shift whose initial- and final-state parts nearly cancel can be off by a larger one. A member with unlike atoms of an element gives the sort that its note names. Unless the quantity names an element, that atom can be of another element from one member to the next, as the one that binds comes first. Outside metals each face has its own zero, its vacuum level, so a change of binding energy between faces includes that of their potentials, and spectra wouldn't show it as it stands. Members can differ in their site and coverage, and their own records have the known errors."], "members": [{"member": "bare anatase TiO₂(101)", "note": "2p3/2 of Si in F3Si, bonded to 3 F, and to O of the surface; its sort is unchecked against measurements", "r²SCAN": 109.46, "HSE06": 109.6, "PBEsol": 109.13}, {"member": "bare β-Ga₂O₃(010)", "note": "2p3/2 of Si in F3Si, bonded to 3 F, and to O of the surface; its sort is unchecked against measurements", "r²SCAN": 110.29, "HSE06": 110.39, "PBEsol": 109.94}, {"member": "bare monoclinic ZrO₂(-111)", "note": "2p3/2 of Si in F3Si, bonded to 3 F, and to O of the surface; its sort is unchecked against measurements", "r²SCAN": 109.47, "HSE06": 109.59, "PBEsol": 109.16}, {"member": "bare bixbyite In₂O₃(111)", "note": "2p3/2 of Si in F3Si, bonded to 3 F, and to O of the surface; its sort is unchecked against measurements", "r²SCAN": 108.98, "HSE06": 109.05, "PBEsol": 108.68}, {"member": "bare monoclinic HfO₂(-111)", "note": "2p3/2 of Si in F3Si, bonded to 3 F, and to O of the surface; its sort is unchecked against measurements", "r²SCAN": 109.7, "HSE06": 109.8, "PBEsol": 109.39}], "agreement": {"margin": 0.1, "all methods": {"on_each_member's_sign": {"agree": 5, "disagree": 0}, "on_each_pair's_order": {"agree": 9, "disagree": 0, "too_close_to_tell": 1}}, "HSE06 against r²SCAN": {"on_each_member's_sign": {"agree": 5, "disagree": 0}, "on_each_pair's_order": {"agree": 9, "disagree": 0, "too_close_to_tell": 1}, "mean_difference": 0.106, "mean_absolute_difference_as_percent_of_the_mean_size": 0.1, "mean_absolute_difference_in_changes_between_members_as_percent_of_their_mean_size": 5.6}, "PBEsol against r²SCAN": {"on_each_member's_sign": {"agree": 5, "disagree": 0}, "on_each_pair's_order": {"agree": 9, "disagree": 0, "too_close_to_tell": 1}, "mean_difference": -0.32, "mean_absolute_difference_as_percent_of_the_mean_size": 0.3, "mean_absolute_difference_in_changes_between_members_as_percent_of_their_mean_size": 4.2}}}, {"quantity": "shift from free SiF4's Si bonded to 4 F, in eV", "methods_and_checks": ["Plane-wave PAW DFT in VASP 6.6.1, as the difference of total energies with and without a core hole, corrected on a surface for the hole's periodic images. Each functional takes the same structure, which r²SCAN+rVV10 in our DFT code relaxed, mostly from a learned potential's proposal. Each element's binding energies are tied to one measured line, so the functionals' agreement on their size shows little, and it's their changes between members that test them. The runs have a frozen core, and on our test molecules r²SCAN's 2p shifts of Al, Si, P and S were on average 6 to 7% larger than all-electron PySCF's, by up to 0.6 eV, and some metals' were off by as large a share or more. A small shift whose initial- and final-state parts nearly cancel can be off by a larger one. A member with unlike atoms of an element gives the sort that its note names. Unless the quantity names an element, that atom can be of another element from one member to the next, as the one that binds comes first. Outside metals each face has its own zero, its vacuum level, so a change of binding energy between faces includes that of their potentials, and spectra wouldn't show it as it stands. Members can differ in their site and coverage, and their own records have the known errors."], "members": [{"member": "bare anatase TiO₂(101)", "note": "2p3/2 of Si in F3Si, bonded to 3 F, and to O of the surface; counted from free SiF4's Si bonded to 4 F; its sort is unchecked against measurements", "r²SCAN": -2.42, "HSE06": -2.38, "PBEsol": -2.46}, {"member": "bare β-Ga₂O₃(010)", "note": "2p3/2 of Si in F3Si, bonded to 3 F, and to O of the surface; counted from free SiF4's Si bonded to 4 F; its sort is unchecked against measurements", "r²SCAN": -1.59, "HSE06": -1.58, "PBEsol": -1.65}, {"member": "bare monoclinic ZrO₂(-111)", "note": "2p3/2 of Si in F3Si, bonded to 3 F, and to O of the surface; counted from free SiF4's Si bonded to 4 F; its sort is unchecked against measurements", "r²SCAN": -2.4, "HSE06": -2.38, "PBEsol": -2.43}, {"member": "bare bixbyite In₂O₃(111)", "note": "2p3/2 of Si in F3Si, bonded to 3 F, and to O of the surface; counted from free SiF4's Si bonded to 4 F; its sort is unchecked against measurements", "r²SCAN": -2.89, "HSE06": -2.93, "PBEsol": -2.91}, {"member": "bare monoclinic HfO₂(-111)", "note": "2p3/2 of Si in F3Si, bonded to 3 F, and to O of the surface; counted from free SiF4's Si bonded to 4 F; its sort is unchecked against measurements", "r²SCAN": -2.17, "HSE06": -2.17, "PBEsol": -2.2}], "agreement": {"margin": 0.1, "all methods": {"on_each_member's_sign": {"agree": 5, "disagree": 0}, "on_each_pair's_order": {"agree": 9, "disagree": 0, "too_close_to_tell": 1}}, "HSE06 against r²SCAN": {"on_each_member's_sign": {"agree": 5, "disagree": 0}, "on_each_pair's_order": {"agree": 9, "disagree": 0, "too_close_to_tell": 1}, "mean_difference": 0.006, "mean_absolute_difference_as_percent_of_the_mean_size": 1.0, "mean_absolute_difference_in_changes_between_members_as_percent_of_their_mean_size": 6.3}, "PBEsol against r²SCAN": {"on_each_member's_sign": {"agree": 5, "disagree": 0}, "on_each_pair's_order": {"agree": 9, "disagree": 0, "too_close_to_tell": 1}, "mean_difference": -0.036, "mean_absolute_difference_as_percent_of_the_mean_size": 1.6, "mean_absolute_difference_in_changes_between_members_as_percent_of_their_mean_size": 3.2}}}, {"quantity": "F 1s binding energy from the clean face's vacuum level, in eV", "methods_and_checks": ["Plane-wave PAW DFT in VASP 6.6.1, as the difference of total energies with and without a core hole, corrected on a surface for the hole's periodic images. Each functional takes the same structure, which r²SCAN+rVV10 in our DFT code relaxed, mostly from a learned potential's proposal. Each element's binding energies are tied to one measured line, so the functionals' agreement on their size shows little, and it's their changes between members that test them. The runs have a frozen core, and on our test molecules r²SCAN's 2p shifts of Al, Si, P and S were on average 6 to 7% larger than all-electron PySCF's, by up to 0.6 eV, and some metals' were off by as large a share or more. A small shift whose initial- and final-state parts nearly cancel can be off by a larger one. A member with unlike atoms of an element gives the sort that its note names. Unless the quantity names an element, that atom can be of another element from one member to the next, as the one that binds comes first. Outside metals each face has its own zero, its vacuum level, so a change of binding energy between faces includes that of their potentials, and spectra wouldn't show it as it stands. Members can differ in their site and coverage, and their own records have the known errors."], "members": [{"member": "bare anatase TiO₂(101)", "note": "1s of F, bonded to Ti of the surface; its sort is unchecked against measurements", "r²SCAN": 689.36, "HSE06": 689.36, "PBEsol": 689.35}, {"member": "bare β-Ga₂O₃(010)", "note": "1s of F, bonded to 2 Ga of the surface; its sort is unchecked against measurements", "r²SCAN": 691.44, "HSE06": 691.38, "PBEsol": 691.38}, {"member": "bare monoclinic ZrO₂(-111)", "note": "1s of F, bonded to 2 Zr of the surface; its sort is unchecked against measurements", "r²SCAN": 689.13, "HSE06": 689.05, "PBEsol": 689.14}, {"member": "bare bixbyite In₂O₃(111)", "note": "1s of F, bonded to 2 In of the surface; its sort is unchecked against measurements", "r²SCAN": 688.69, "HSE06": 688.56, "PBEsol": 688.64}, {"member": "bare monoclinic HfO₂(-111)", "note": "1s of F, bonded to Hf of the surface; its sort is unchecked against measurements", "r²SCAN": 689.27, "HSE06": 689.16, "PBEsol": 689.28}], "agreement": {"margin": 0.1, "all methods": {"on_each_member's_sign": {"agree": 5, "disagree": 0}, "on_each_pair's_order": {"agree": 9, "disagree": 0, "too_close_to_tell": 1}}, "HSE06 against r²SCAN": {"on_each_member's_sign": {"agree": 5, "disagree": 0}, "on_each_pair's_order": {"agree": 9, "disagree": 0, "too_close_to_tell": 1}, "mean_difference": -0.076, "mean_absolute_difference_as_percent_of_the_mean_size": 0.0, "mean_absolute_difference_in_changes_between_members_as_percent_of_their_mean_size": 5.4}, "PBEsol against r²SCAN": {"on_each_member's_sign": {"agree": 5, "disagree": 0}, "on_each_pair's_order": {"agree": 9, "disagree": 0, "too_close_to_tell": 1}, "mean_difference": -0.02, "mean_absolute_difference_as_percent_of_the_mean_size": 0.0, "mean_absolute_difference_in_changes_between_members_as_percent_of_their_mean_size": 3.5}}}, {"quantity": "shift from free SiF4's F bonded to Si, in eV", "methods_and_checks": ["Plane-wave PAW DFT in VASP 6.6.1, as the difference of total energies with and without a core hole, corrected on a surface for the hole's periodic images. Each functional takes the same structure, which r²SCAN+rVV10 in our DFT code relaxed, mostly from a learned potential's proposal. Each element's binding energies are tied to one measured line, so the functionals' agreement on their size shows little, and it's their changes between members that test them. The runs have a frozen core, and on our test molecules r²SCAN's 2p shifts of Al, Si, P and S were on average 6 to 7% larger than all-electron PySCF's, by up to 0.6 eV, and some metals' were off by as large a share or more. A small shift whose initial- and final-state parts nearly cancel can be off by a larger one. A member with unlike atoms of an element gives the sort that its note names. Unless the quantity names an element, that atom can be of another element from one member to the next, as the one that binds comes first. Outside metals each face has its own zero, its vacuum level, so a change of binding energy between faces includes that of their potentials, and spectra wouldn't show it as it stands. Members can differ in their site and coverage, and their own records have the known errors."], "members": [{"member": "bare anatase TiO₂(101)", "note": "1s of F, bonded to Ti of the surface; counted from free SiF4's F bonded to Si; its sort is unchecked against measurements", "r²SCAN": -5.21, "HSE06": -5.19, "PBEsol": -5.18}, {"member": "bare β-Ga₂O₃(010)", "note": "1s of F, bonded to 2 Ga of the surface; counted from free SiF4's F bonded to Si; its sort is unchecked against measurements", "r²SCAN": -3.13, "HSE06": -3.17, "PBEsol": -3.15}, {"member": "bare monoclinic ZrO₂(-111)", "note": "1s of F, bonded to 2 Zr of the surface; counted from free SiF4's F bonded to Si; its sort is unchecked against measurements", "r²SCAN": -5.44, "HSE06": -5.5, "PBEsol": -5.39}, {"member": "bare bixbyite In₂O₃(111)", "note": "1s of F, bonded to 2 In of the surface; counted from free SiF4's F bonded to Si; its sort is unchecked against measurements", "r²SCAN": -5.88, "HSE06": -5.99, "PBEsol": -5.88}, {"member": "bare monoclinic HfO₂(-111)", "note": "1s of F, bonded to Hf of the surface; counted from free SiF4's F bonded to Si; its sort is unchecked against measurements", "r²SCAN": -5.3, "HSE06": -5.39, "PBEsol": -5.25}], "agreement": {"margin": 0.1, "all methods": {"on_each_member's_sign": {"agree": 5, "disagree": 0}, "on_each_pair's_order": {"agree": 9, "disagree": 0, "too_close_to_tell": 1}}, "HSE06 against r²SCAN": {"on_each_member's_sign": {"agree": 5, "disagree": 0}, "on_each_pair's_order": {"agree": 9, "disagree": 0, "too_close_to_tell": 1}, "mean_difference": -0.056, "mean_absolute_difference_as_percent_of_the_mean_size": 1.3, "mean_absolute_difference_in_changes_between_members_as_percent_of_their_mean_size": 5.4}, "PBEsol against r²SCAN": {"on_each_member's_sign": {"agree": 5, "disagree": 0}, "on_each_pair's_order": {"agree": 9, "disagree": 0, "too_close_to_tell": 1}, "mean_difference": 0.022, "mean_absolute_difference_as_percent_of_the_mean_size": 0.6, "mean_absolute_difference_in_changes_between_members_as_percent_of_their_mean_size": 3.3}}}, {"quantity": "shift from the substrate's own line, of a surface atom that the species has changed, in eV", "methods_and_checks": ["Plane-wave PAW DFT in VASP 6.6.1, as the difference of total energies with and without a core hole, corrected on a surface for the hole's periodic images. Each functional takes the same structure, which r²SCAN+rVV10 in our DFT code relaxed, mostly from a learned potential's proposal. Each element's binding energies are tied to one measured line, so the functionals' agreement on their size shows little, and it's their changes between members that test them. The runs have a frozen core, and on our test molecules r²SCAN's 2p shifts of Al, Si, P and S were on average 6 to 7% larger than all-electron PySCF's, by up to 0.6 eV, and some metals' were off by as large a share or more. A small shift whose initial- and final-state parts nearly cancel can be off by a larger one. A member with unlike atoms of an element gives the sort that its note names. Unless the quantity names an element, that atom can be of another element from one member to the next, as the one that binds comes first. Outside metals each face has its own zero, its vacuum level, so a change of binding energy between faces includes that of their potentials, and spectra wouldn't show it as it stands. Members can differ in their site and coverage, and their own records have the known errors."], "members": [{"member": "bare anatase TiO₂(101)", "note": "2p3/2 of surface Ti bonded to 5 O, and to F of the species; the mean of 1 at -0.07 and 1 at 0.50 in r²SCAN; its own record has a doubt; its sort is unchecked against measurements. At least one line's energy was slow to settle, probably as electrons drifted into a level that the hole pulls down, so every functional's value may include some or all of that transfer.", "HSE06": 0.2, "PBEsol": 0.2}, {"member": "bare β-Ga₂O₃(010)", "note": "2p3/2 of surface Ga bonded to 3 O, and to F of the species; the mean of 1 at 0.16 and 2 at 0.50 in r²SCAN; its sort is unchecked against measurements", "r²SCAN": 0.38, "HSE06": 0.38, "PBEsol": 0.39}, {"member": "bare monoclinic ZrO₂(-111)", "note": "3d5/2 of surface Zr bonded to 6 O, and to F of the species; its sort is unchecked against measurements", "r²SCAN": 0.13, "HSE06": 0.14, "PBEsol": 0.12}, {"member": "bare bixbyite In₂O₃(111)", "note": "3d5/2 of surface In bonded to 5 O, and to F of the species; its sort is unchecked against measurements", "r²SCAN": 0.3, "HSE06": 0.31, "PBEsol": 0.28}, {"member": "bare monoclinic HfO₂(-111)", "note": "4f7/2 of surface Hf bonded to 6 O, and to F of the species; its sort is unchecked against measurements", "r²SCAN": 0.1, "HSE06": 0.11, "PBEsol": 0.1}]}]}